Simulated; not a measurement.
{"formula": "CaYCo4", "space_group": "F-43m", "property": "electric field gradients and quadrupole couplings", "method": {"name": "r²SCAN", "program": "dft", "known_error": "In our tests on 74 crystals, none a known magnet or with a U, 83 quadrupole couplings lay typically 10% from the measured ones, but small ones can be far off, and in four salts with nearly degenerate d orbitals Fe's Mössbauer splittings were mostly 1.6 to 3 times too large."}, "notes": ["The gradients are for atoms at rest. Vzz is the tensor's principal value of largest size. A coupling is the size of eQVzz/h, for the isotope's tabulated quadrupole moment Q (Stone, IAEA, INDC(NDS)-0833, 2021).", "The gradients are those of the magnetic state, whose order, uneven filling of the orbitals or slight distortion can give a site a gradient or an asymmetry that the structure's symmetry forbids. Where it makes a site's atoms differ, the largest is given. An NQR line leaves out the hyperfine field of that order, which would split it.", "The remaining notes are on the crystal's structure and ground state.", "r²SCAN puts the magnetic metals Cr, Fe and Co too low in energy beside many of their compounds, so one that has been made can seem unstable, most of all where that element is among its competing phases.", "r²SCAN can give a metal moments that are too large, or that the real one lacks, and can choose the wrong order."], "values": {"sites": {"Ca": {"Vzz_1e21_V_per_m2": 0.0}, "Y": {"Vzz_1e21_V_per_m2": 0.0}, "Co": {"Vzz_1e21_V_per_m2": -1.59, "asymmetry": 0.0, "Vzz_axis": "along ⟨111⟩", "isotope": "59Co", "quadrupole_coupling_size_MHz": 16.1, "highest_NQR_line_MHz": 3.45}}}, "structure": {"cell": {"a": 7.189}, "sites": [["Ca", "4a", 0, 0, 0], ["Y", "4c", 0.25, 0.25, 0.25], ["Co", "16e", 0.6243, 0.6243, 0.6243]], "relaxed_in": "r²SCAN", "starting_structure": "a calculated one from the Alexandria database"}, "ground_state": {"method": "r²SCAN", "program": "dft", "energy_above_hull_meV_per_atom": 141, "magnetic_order": "ferromagnetic"}, "notes_on_the_results": {"notes": ["Among the atoms of Co, Vzz lies along 4 different directions.", "By Löwdin's projections, Co's d orbitals hold 7.79 electrons, and dxy + dx²−y² − (dxz + dyz)/2 − dz² is +0.17, with z along the axis of Vzz. These counts move charge from anions to cations, so they compare only between sites with like neighbours, and to about 0.03 electron. A positive imbalance makes Vzz more positive, but uneven p orbitals, which aren't counted, often outweigh it.", "The remaining notes are on the crystal's structure and ground state.", "The search of magnetic orders also led to another form, with space group R3m and 15.53 Å³ per atom, which is 4 meV per atom lower."]}, "run_times": {"this_property": ["r²SCAN single point with electric field gradients (6 atoms, 16×16×16 k-mesh, spin-polarised): 39 s on 16 vCPUs (Intel Xeon).", "r²SCAN single point with electric field gradients (6 atoms, 2,000 k-points, spin-polarised): 74 s on 4 vCPUs (Intel Xeon).", "r²SCAN single point (6 atoms, 1,024 k-points, spin-polarised): 42 s on 4 vCPUs (Intel Xeon).", "Together these used 18 vCPU-minutes."]}}